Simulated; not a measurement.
{"formula": "Mo3Se3I", "space_group": "R-3", "property": "band gap", "method": {"name": "HSE06, without phonons or spin–orbit coupling", "program": "dft", "known_error": "In our tests HSE06 and r²SCAN disagreed on which magnets are half-metals, as on Co₂MnSi and Co₂FeSi, and we have no test of one spin's gap against measurement."}, "notes": ["HSE06 exaggerates a metal's splitting of the spins, and can make a half-metal of one that really has no such gap, or no moments.", "The calculation keeps the crystal's symmetry, so it could miss a gap that needs orbitals or charges to order, or atoms to pair.", "Spin–orbit coupling, which is left out, can open a gap in a partly filled 4d or 5d shell.", "An atomic sphere holds only a third to three quarters of a 4d or 5d ion's spin."], "caution": "Some of these results are doubtful; see the notes after them.", "structure": {"cell": {"a": 10.207, "c": 10.859}, "sites": [["Mo", "18f", 0.013, 0.159, 0.401], ["Se", "18f", 0.0279, 0.3898, 0.2635], ["I", "6c", 0, 0, 0.1866]], "relaxed_in": "r²SCAN", "starting_structure": "a calculated one from the Materials Cloud three-dimensional crystals database, as copied in the data set Massive Atomic Diversity"}, "values": {"band_gap_eV": 0.0, "gap_of_one_spin_eV": 1.98, "sizes_of_the_largest_moments_within_atomic_spheres_μB": {"Mo": 0.17}}, "ground_state": {"method": "r²SCAN", "program": "dft", "energy_above_hull_meV_per_atom": 0, "band_gap_eV": 0.0, "band_gap_with_spin_orbit_eV": 0.0, "magnetic_order": "ferromagnetic", "kind_of_order_is_decided_in_this_method": false}, "notes_on_the_results": {"notes": ["The bands touch, cross or nearly do, so any gap is under 0.05 eV.", "The band edges aren't followed once the gap has closed, so how far the bands overlap or have crossed is unknown.", "It is a half-metal in HSE06: the majority spin has a gap of 1.98 eV, with the Fermi level about 0.2 eV above the gap's lower edge.", "HSE06's state is the lower of two that were found with the d or f orbitals filled differently, by 11 meV per atom.", "In r²SCAN it isn't a half-metal.", "The remaining notes are on the crystal's structure and ground state.", "The magnetic order is undecided, since the lowest states are too close to rank with confidence. DFT often gives a metal weak moments that the real one lacks, so this one's may not be real."]}, "run_times": {"this_property": ["HSE06 single point with band energies (14 atoms, 54 k-points, bands at 9 k-points, spin-polarised): 2.7 min on 16 vCPUs (AMD EPYC).", "HSE06 single point with band energies, 3 runs (14 atoms, 54 k-points, spin-polarised): from 3.3 min (bands at 7 k-points) to 4.0 min (bands at 15 k-points) on 32 vCPUs (AMD EPYC), summing to 11 min.", "PBEsol+U single point, 4 runs (14 atoms, 3×3×3 k-mesh, spin-polarised): 11 to 66 s each on 4 vCPUs (AMD EPYC), summing to 1.8 min.", "PBEsol+U search for the lowest filling of the orbitals (14 atoms, 3×3×3 k-mesh, spin-polarised, light settings): 14 min on 4 vCPUs (AMD EPYC).", "Together these used 7.5 vCPU-hours."]}}